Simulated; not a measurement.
{"formula": "Cs2Ce2Se3S", "space_group": "P3m1", "property": "effective masses", "method": {"name": "r²SCAN+rVV10 without spin–orbit coupling or phonons, as the bare bands' conductivity masses, averaged over each edge's carriers at 300 K", "program": "The DFT code and BoltzTraP2 26.3.1"}, "notes": ["A carrier's mass is the harmonic mean over directions.", "The distance to the next band is the least at one k-point, among the states within 0.1 eV of the edge.", "The masses are averaged over magnetic domains.", "The moments are held in their order, which a real crystal may have lost at 300 K. Another order, even of nearly the same energy, can halve or double a heavy mass.", "Values are capped at 50 mₑ. A heavier mass is only rough, and the interpolation's noise can make it far too light.", "The remaining notes are on the crystal's structure and ground state.", "r²SCAN leaves the 4f electron of trivalent Ce at the Fermi level, which can make an insulator a metal. A partly filled 4f shell has several states in r²SCAN, and a calculation can end in one that is up to 0.1 eV per atom above the lowest.", "r²SCAN+rVV10 can choose the wrong magnetic order, or give one to a crystal that really has none."], "caution": "Some of these results are doubtful; see the notes after them.", "values": {"electron_mass_mₑ": 3.7, "electron_masses_by_direction_mₑ": {"in the ab plane": 4.0, "along c": 3.2}, "electron_density_of_states_mass_mₑ": 3.1, "effective_density_of_conduction_states_at_300_K_per_cm3": 1.4e+20, "distance_to_the_next_conduction_band_of_its_spin_eV": 0.0, "hole_mass_mₑ": "over 50", "hole_masses_by_direction_mₑ": {"in the ab plane": "over 50", "along c": "over 50"}, "hole_density_of_states_mass_mₑ": 23, "effective_density_of_valence_states_at_300_K_per_cm3": 2.7e+21, "distance_to_the_next_valence_band_of_its_spin_eV": 0.01}, "structure": {"cell": {"a": 4.364, "c": 16.467}, "sites": [["Cs", "1a", 0, 0, 0], ["Cs", "1b", "1/3", "2/3", 0.4925], ["Ce", "1c", "2/3", "1/3", 0.2387], ["Ce", "1c", "2/3", "1/3", 0.7465], ["Se", "1a", 0, 0, 0.3373], ["Se", "1a", 0, 0, 0.6488], ["Se", "1b", "1/3", "2/3", 0.8446], ["S", "1b", "1/3", "2/3", 0.1511]], "relaxed_in": "r²SCAN+rVV10", "starting_structure": "a calculated one from the Open Quantum Materials Database"}, "ground_state": {"method": "r²SCAN+rVV10", "program": "dft", "energy_above_hull_meV_per_atom": 2, "magnetic_order": "antiferromagnetic", "kind_of_order_is_decided_in_this_method": false}, "notes_on_the_results": {"notes": ["Holes: 64 mₑ in the ab plane and 81000 along c, with a harmonic mean of 95. Their density-of-states mass, with all bands and valleys, is 22.5 mₑ. At the edge's own wavevector, the next band of its spin lies 0.01 eV lower. Among the states within 0.1 eV of the edge, that vertical distance is no smaller.", "The gap of these bands, 0.90 eV, is well under HSE06's, 2.96, so their edges may be other states than the real ones, or have other shapes.", "The conduction band may be cerium's 4f, which r²SCAN misplaces.", "The magnetic cell is twice as large as the crystal's primitive cell. That folds the bands, so the next band can be the same one, brought from another wavevector.", "The remaining notes are on the crystal's structure and ground state.", "The magnetic order is undecided, since the lowest states are too close to rank with confidence.", "Beside the open 4f shell of trivalent Ce, the gap in r²SCAN+rVV10 usually opens at the 4f levels, and one of this size was typically a third of HSE06's in our tests."], "on_the_method": {"known_error": "We have no test on magnets or on bands as narrow as its electrons' and holes', whose masses depend strongly on the functional, and whose real carriers often hop as small polarons."}}, "run_times": {"this_property": ["r²SCAN+rVV10 single point with band energies, 9 runs (16 atoms, 80 k-points, spin-polarised): from 6.7 min (bands at 5 k-points) to 20 min (bands at 320 k-points) on 16 vCPUs, summing to 1.7 h.", "BoltzTraP2, band interpolation and Boltzmann transport (16 atoms, 24 bands, 476 irreducible k-points): 25 s on 4 vCPUs (AMD EPYC).", "Together these used 27 vCPU-hours."]}}